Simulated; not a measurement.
{"series": "Guests put into the same voids of amorphous Ru₃₇Ta₃₇N₂₆, in which only the guest changes", "guest": "Ge", "host": "amorphous Ru₃₇Ta₃₇N₂₆", "what": "One extra Ge atom, put in turn into each cell's roomiest void and the roomiest that lies 4.5 Å or more from that, and the lowest way that was found out of the place in which it comes to rest. That can be the site of a host atom, which it has pushed away. These are single hops, often uphill or with neighbours moving too, and not a path across the film.", "method": "Plane-wave PAW DFT in our DFT code, in neutral cells at the host's own lattice, with a Gaussian smearing of 0.1 eV and no vibrational terms. r²SCAN relaxed the atoms to about 0.025 eV/Å, and ran climbing-image elastic bands to 0.06, at the one k-point (¼, ¼, ¼) and without the program's default test that a top has only one unstable direction. Its energies are single points with a search for lower electronic states, on a shifted 2×2×2 mesh, with a smooth cutoff centred on 510 eV, and are extrapolated to no smearing. PBEsol and RPBE have the same structures, scaled to the host's volume in that functional, with no relaxation or search of their own, so a very low barrier can come out negative. They start from r²SCAN's state, or for a foreign guest from V to Ni afresh, with a moment on it.", "search": "The learned potential PET-MAD-S 1.6 let the guest fall, up to six times, to any lower state that it found within 2 Å or behind a barrier under 0.3 eV. It then pulled it in up to 16 directions until it rested in a well 2 Å or more away, and relaxed up to six of those paths. r²SCAN ran up to four of the lowest. From r²SCAN's start, another learned potential then made bands to up to 32 points around the guest, and r²SCAN ran up to three of the lowest. Where r²SCAN met a lower start, both searches proposed again from there, for up to six rounds in all. r²SCAN's lowest band from the last start that moves the guest 1.8 Å or more is given, with any that ends in a well preferred. In 1 of the voids a like guest's result pointed to a much lower path or site, so its path, or its whole structure with this guest in its place, was tried too, with more rounds from any lower start. ", "definitions": "The solution energy is the cell's with the guest, less the host's and that of an atom of the guest's element. Where the host relaxed to a lower state once the guest was taken out, that state is the reference (host_settled_by_eV). The barrier is the path's top over its start, and the top over the element is the sum of those two. Any settling of the glass along the path counts in its top and end. An element's reference is its crystal, relaxed in each functional: diamond-type Ge. A rate is (kT/h) exp(−barrier/kT), with that prefactor assumed, for a guest that is already at the start. It ignores the hop back, and so is no rate of diffusion. Neighbours lie within 0.45 Å of the sum of the two covalent radii. Charges and volumes are Bader's, and are null where the program warned of unstable basins at or beside the guest, and for Be, whose charges proved erratic. Moments are Hirshfeld's, and in a host that is otherwise no magnet a small one on the cell alone may be an artefact. atoms_near lists those within 3.6 Å of the guest, by their x, y and z from it in Å. band is at the one k-point, and gives each image's distance of the guest from its start in Å, and its energy in eV. Of the other bands, an unfinished one was usually stopped as too high, so its top is no saddle, and one to no well ends under 0.05 eV below its top. band's_warnings are the program's own codes. estimated_change_at_a_relaxed_volume_eV comes from the pressures and the bulk modulus, and isn't included in any value.", "lab_check": "This missed its check. It rests on three loose measurements of Cu's activation energy, with a mark of 25% on average. The last probably includes the energy of solution, and our mean top over the element is 58% under it. We found no value that we could use for amorphous Ta–N, Ta–Si–N, Ti–Si–N, W–N or a carbide. In 32 scored cases in metallic glasses the same barrier was on average 53% off, and too low in all. So these single hops' barriers and rates shouldn't be taken for those of long-range diffusion. No solution energy was checked.", "known_errors": "Sites differ, so in nitrides and carbides a case's mean solution energy has a standard error of about 0.24 eV (34% of its typical size), and its mean barrier one of 0.23 eV (18%). In other hosts those are 0.16 eV (26%) and 0.18 eV (16%). A missed path leaves a barrier too high, and a missed site leaves a solution energy too high and usually its barrier too low. A settling of the glass that no run exposed counts as binding, and leaves a solution energy too low. The later rounds of the search lowered the first round's top by over 0.1 eV in 161 of 791 voids. In 5% of hops the motion across the top is chiefly the host's, so the barrier of the guest's own step may differ. In 15 cases, a search twice as hard from another seed moved 90 solution energies by a mean of 0.24 eV (31% of their mean size): 22 down and 14 up by over 0.1 eV, and at worst by 2.0. It moved 88 barriers by a mean of 0.29 eV (22% of their mean size): 22 down and 24 up by over 0.1 eV, and at worst by 2.5. It moved those 15 cases' mean barriers by a mean of 0.16 eV (12% of their mean size). Going from the one k-point to the mesh moved 1309 barriers of voids and vacancies by a mean of 0.05 eV (5% of their mean size), and a 3×3×3 mesh then moved 16 voids' barriers by a mean of 0.02 eV (1% of their mean size). VASP's r²SCAN, on the same structures, differed from 23 barriers by a mean of 0.005 eV (0.5% of their mean size). The test of a top's order left 13 voids' barriers unchanged, 12 of them in metallic glasses. Three more, in trial cells of nitrides, gave no comparison, as the repeat found a lower start. No larger cell was tried.", "the_host": {"cells": "3 periodic cells with no surface, chosen from four or five for a low energy and no strong Bragg peak, though so small a cell can be partly ordered or demixed. Learned potentials quenched them from the melt (NEP89, under 1 GPa, at about 40 and 100 K/ps), with springs to keep hot anions from pairing. The learned PET-MAD-S 1.6 annealed each briefly and kept whichever of 540 or more local disturbances, swaps of unlike atoms among them, lowered it, and r²SCAN relaxed it to about zero stress. Such a glass can still settle further, and a deposited film can be more porous, less pure or crystalline.", "atoms_in_a_cell": {"N": 28, "Ru": 40, "Ta": 40}, "in_r²SCAN_without_spin": {"density_g_cm3": 13.24, "one_cell's_rough_bulk_modulus_GPa": 230, "states_at_the_Fermi_level_per_eV_and_atom": 0.48, "mean_Bader_charges_e": {"N": -1.59, "Ru": -0.57, "Ta": 1.68}}}, "over_the_voids": {"solution_energy_eV": {"count": 6, "mean": {"RPBE": 0.92}, "r²SCAN's_range": [0.26], "r²SCAN's_standard_error": 0.42, "methods'_agreement_beyond_0.05_eV": {"on_each_member's_sign": {"agree": 5}, "on_each_pair's_order": {"agree": 11, "disagree": 4}}}, "barrier_eV": {"count": 6, "mean": {"r²SCAN": 1.22, "PBEsol": 1.2, "RPBE": 1.07}, "r²SCAN's_range": [2.97], "r²SCAN's_standard_error": 0.35, "methods'_agreement_beyond_0.05_eV": {"on_each_member's_sign": {"agree": 6, "disagree": 0}, "on_each_pair's_order": {"agree": 10, "too_close_to_tell": 4}}}, "top_over_the_element_eV": {"count": 6, "mean": {"r²SCAN": 2.22, "PBEsol": 1.75, "RPBE": 1.99}, "r²SCAN's_range": [1.24], "r²SCAN's_standard_error": 0.42, "methods'_agreement_beyond_0.05_eV": {"on_each_member's_sign": {"agree": 6, "disagree": 0}, "on_each_pair's_order": {"agree": 10, "disagree": 4}}}}, "voids": [{"cell": 1, "barrier_eV": {"PBEsol": 0.96, "RPBE": 0.71}, "end_over_start_eV": {"PBEsol": 0.62, "RPBE": 0.34}, "log10_of_the_hop's_rate_per_s": {"100 °C": {"r²SCAN": 0.4, "PBEsol": -0.1, "RPBE": 3.4, "spread": 3.5}, "400 °C": {"r²SCAN": 6.2, "PBEsol": 5.9, "RPBE": 7.9, "spread": 2.0}}, "in_r²SCAN": {"start's_distance_from_the_void_Å": 0.8, "at_the_start": {"neighbours": {"Ru": {"count": 5, "shortest_Å": 2.52, "mean_Å": 2.63}, "Ta": {"count": 4, "shortest_Å": 2.55, "mean_Å": 2.8}}, "charge_e": -0.25, "volume_Å³": 15.0, "moment_μB": 0.0, "atoms_near": "Ru -0.83 -1.09 -2.12; Ru 0.38 2.26 -1.06; Ru 0.94 -0.37 2.34; Ta 0.43 -2.52 0.00; Ta -0.92 1.55 1.89; N -1.45 2.25 -0.01; Ru -2.66 0.03 -0.28; N 2.04 -1.76 -0.94; Ru -1.57 -1.71 1.69; N 0.00 0.69 -2.88; Ta 1.90 -0.05 -2.29; Ta 3.00 -0.47 0.43; N 0.99 1.74 2.60; N -1.31 -2.83 -1.13"}, "host_atoms_displaced_over_1_Å_at_the_start": {"N": 1}, "rise_in_the_cell's_pressure_on_insertion_GPa": 1.38, "estimated_change_at_a_relaxed_volume_eV": {"solution_energy": -0.03, "barrier": -0.07}, "at_the_top": {"neighbours": {"Ru": {"count": 5, "shortest_Å": 2.58, "mean_Å": 2.67}, "Ta": {"count": 4, "shortest_Å": 2.5, "mean_Å": 2.82}}, "charge_e": -0.41, "volume_Å³": 16.1, "moment_μB": 0.0}, "moving_most_across_the_top": "N, 5.5 Å from the guest", "at_the_end": {"neighbours": {"Ru": {"count": 4, "shortest_Å": 2.43, "mean_Å": 2.62}, "Ta": {"count": 5, "shortest_Å": 2.55, "mean_Å": 2.72}}, "charge_e": -0.62, "volume_Å³": 17.0, "moment_μB": 0.0}, "jump_Å": 2.1, "neighbours_left_behind": 4, "other_atoms_that_moved_over_1_Å": ["Ru 1.7", "N 1.3", "Ta 1.2"], "band": [[0.0, 0.0], [0.0, 0.02], [0.0, 0.17], [0.0, 0.21], [0.1, 0.44], [0.2, 0.66], [0.3, 0.95], [0.6, 0.83], [1.2, 0.75], [2.0, 0.5], [2.1, 0.47]], "other_bands'_tops_eV": ["1.11", "2.82 (unfinished)", "4.72 (unfinished)"], "moved_with_spin": false, "rise_in_the_cell's_pressure_from_start_to_top_GPa": 1.03}}, {"cell": 1, "took_the_site_of_a_host_atom": "Ta", "solution_energy_eV": {"r²SCAN": 0.47, "PBEsol": 0.23, "RPBE": 0.05}, "barrier_eV": {"r²SCAN": 2.97, "PBEsol": 2.92, "RPBE": 2.82}, "top_over_the_element_eV": {"r²SCAN": 3.43, "PBEsol": 3.15, "RPBE": 2.88}, "end_over_start_eV": {"r²SCAN": 0.07, "PBEsol": 0.37, "RPBE": 0.08}, "log10_of_the_hop's_rate_per_s": {"100 °C": {"r²SCAN": -27.2, "PBEsol": -26.5, "RPBE": -25.3, "spread": 1.9}, "400 °C": {"r²SCAN": -9.1, "PBEsol": -8.7, "RPBE": -8.0, "spread": 1.1}}, "in_r²SCAN": {"start's_distance_from_the_void_Å": 2.8, "at_the_start": {"neighbours": {"Ru": {"count": 4, "shortest_Å": 2.48, "mean_Å": 2.63}, "Ta": {"count": 6, "shortest_Å": 3.01, "mean_Å": 3.13}}, "charge_e": 0.13, "volume_Å³": 16.6, "moment_μB": 0.0, "atoms_near": "N 0.48 2.30 -0.36; Ru 2.15 -0.65 -1.06; Ru 1.78 -0.13 1.84; Ru -2.24 0.93 1.14; N 0.48 -1.76 2.07; Ru 0.20 2.10 1.87; Ta -1.48 2.54 -0.64; Ta -2.76 -1.21 -0.09; Ta -1.29 -1.15 2.60; N -2.30 -0.83 -1.98; Ta 2.43 1.98 0.31; Ta 0.97 1.91 -2.36; Ta 0.86 -2.62 -1.77; Ru -1.74 0.93 -2.69"}, "host_atoms_displaced_over_1_Å_at_the_start": {"N": 3, "Ta": 2}, "rise_in_the_cell's_pressure_on_insertion_GPa": 4.42, "estimated_change_at_a_relaxed_volume_eV": {"solution_energy": -0.37, "barrier": -0.28}, "at_the_top": {"neighbours": {"N": {"count": 1, "shortest_Å": 1.97, "mean_Å": 1.97}, "Ru": {"count": 3, "shortest_Å": 2.23, "mean_Å": 2.51}, "Ta": {"count": 4, "shortest_Å": 2.82, "mean_Å": 2.94}}, "charge_e": 0.38, "volume_Å³": 15.2, "moment_μB": 0.0, "atoms_near": "N -0.12 -1.11 1.63; Ru -1.10 0.53 -1.86; Ru 1.39 0.50 1.73; N -0.12 2.32 -1.06; Ta 1.46 -2.24 0.89; Ta 0.36 -1.79 -2.21; Ta -1.97 -0.42 2.18; Ru -0.35 2.65 1.40; N 0.19 -3.02 -0.57; Ta 1.80 2.51 -0.11; Ru -2.83 1.64 0.57; Ta -3.39 -0.60 -0.55"}, "moving_most_across_the_top": "the guest", "at_the_end": {"neighbours": {"Ru": {"count": 5, "shortest_Å": 2.49, "mean_Å": 2.63}, "Ta": {"count": 5, "shortest_Å": 2.69, "mean_Å": 2.94}}, "charge_e": -0.21, "volume_Å³": 15.2, "moment_μB": 0.0}, "jump_Å": 2.8, "neighbours_left_behind": 6, "other_atoms_that_moved_over_1_Å": ["Ru 2.1", "N 1.0"], "band": [[0.0, 0.0], [0.2, 0.35], [0.7, 2.22], [0.9, 2.53], [0.8, 2.41], [1.0, 3.06], [1.9, 1.91], [2.6, 0.63], [2.8, 0.46], [2.8, 0.3], [2.8, 0.17]], "other_bands'_tops_eV": ["3.06", "3.26 (unfinished)", "3.89 (unfinished)", "4.49 (unfinished)", "5.25 (unfinished)"], "moved_with_spin": false, "rise_in_the_cell's_pressure_from_start_to_top_GPa": 1.4}}, {"cell": 2, "solution_energy_eV": {"r²SCAN": 0.92, "PBEsol": 0.37, "RPBE": 0.88}, "barrier_eV": {"r²SCAN": 0.87, "PBEsol": 0.83}, "top_over_the_element_eV": {"r²SCAN": 1.8, "PBEsol": 1.19, "RPBE": 1.63}, "end_over_start_eV": {"r²SCAN": 0.72, "PBEsol": 0.59, "RPBE": 0.56}, "log10_of_the_hop's_rate_per_s": {"100 °C": {"r²SCAN": 1.1, "PBEsol": 1.7, "RPBE": 2.8, "spread": 1.7}, "400 °C": {"r²SCAN": 6.6, "PBEsol": 7.0, "RPBE": 7.6, "spread": 1.0}}, "in_r²SCAN": {"start's_distance_from_the_void_Å": 1.1, "at_the_start": {"neighbours": {"Ta": {"count": 6, "shortest_Å": 2.63, "mean_Å": 2.77}}, "charge_e": -0.59, "volume_Å³": 20.0, "moment_μB": 0.0}, "host_atoms_displaced_over_1_Å_at_the_start": {}, "rise_in_the_cell's_pressure_on_insertion_GPa": 0.57, "estimated_change_at_a_relaxed_volume_eV": {"solution_energy": -0.01, "barrier": -0.05}, "at_the_top": {"neighbours": {"N": {"count": 1, "shortest_Å": 1.93, "mean_Å": 1.93}, "Ru": {"count": 2, "shortest_Å": 2.42, "mean_Å": 2.44}, "Ta": {"count": 3, "shortest_Å": 2.56, "mean_Å": 2.67}}, "charge_e": 0.16, "volume_Å³": 17.1, "moment_μB": 0.0, "atoms_near": "N -0.18 -1.80 0.68; Ru -0.22 2.32 0.65; Ru 2.38 0.56 -0.25; Ta 0.31 1.43 -2.10; Ta -0.67 -0.38 2.45; Ta 1.89 -2.17 -0.18; N -2.59 -0.58 1.30; N -0.06 -0.38 -3.15; N 2.51 -0.97 -1.80; Ru 2.01 -0.62 2.65; Ta -2.20 -2.59 1.04"}, "moving_most_across_the_top": "the guest", "at_the_end": {"neighbours": {"N": {"count": 1, "shortest_Å": 1.99, "mean_Å": 1.99}, "Ru": {"count": 3, "shortest_Å": 2.35, "mean_Å": 2.57}, "Ta": {"count": 4, "shortest_Å": 2.54, "mean_Å": 2.73}}, "charge_e": 0.01, "volume_Å³": 15.9, "moment_μB": 0.0}, "jump_Å": 2.55, "neighbours_left_behind": 4, "other_atoms_that_moved_over_1_Å": ["Ta 1.1"], "band": [[0.0, 0.0], [0.6, 0.02], [1.1, 0.26], [1.9, 0.78], [2.5, 0.71], [2.6, 0.49], [2.5, 0.72]], "band's_warnings": ["neb_end_point"], "other_bands'_tops_eV": ["1.58", "1.58", "2.25 (unfinished)"], "moved_with_spin": false, "rise_in_the_cell's_pressure_from_start_to_top_GPa": 1.13}}, {"cell": 2, "took_the_site_of_a_host_atom": "N", "log10_of_the_hop's_rate_per_s": {"100 °C": {"r²SCAN": 4.7, "PBEsol": 4.2, "RPBE": 6.7, "spread": 2.5}, "400 °C": {"r²SCAN": 8.6, "PBEsol": 8.3, "RPBE": 9.7, "spread": 1.4}}, "in_r²SCAN": {"start's_distance_from_the_void_Å": 1.6, "at_the_start": {"neighbours": {"Ru": {"count": 1, "shortest_Å": 2.38, "mean_Å": 2.38}, "Ta": {"count": 5, "shortest_Å": 2.57, "mean_Å": 2.74}}, "charge_e": -0.33, "volume_Å³": 17.7, "moment_μB": 0.0, "atoms_near": "Ru 1.95 -1.36 0.00; N 0.74 0.19 -2.26; N -0.68 0.85 2.18; Ta -0.17 2.44 0.81; Ta -1.19 -0.67 -2.19; Ta 2.19 1.33 -1.15; Ta 0.68 -0.70 2.65; Ta -0.43 -2.84 0.35; N -1.63 1.46 -2.11; N 1.93 2.45 0.61; N -2.02 -2.33 -0.82; N 1.43 -2.48 1.70; N -2.31 2.60 0.23; N -3.50 -0.03 0.43; Ru 0.27 2.15 -2.79; Ta -2.79 1.23 1.90"}, "host_atoms_displaced_over_1_Å_at_the_start": {"N": 1}, "rise_in_the_cell's_pressure_on_insertion_GPa": 2.17, "estimated_change_at_a_relaxed_volume_eV": {"solution_energy": -0.1, "barrier": -0.02}, "at_the_top": {"neighbours": {"N": {"count": 1, "shortest_Å": 2.13, "mean_Å": 2.13}, "Ru": {"count": 2, "shortest_Å": 2.52, "mean_Å": 2.59}, "Ta": {"count": 4, "shortest_Å": 2.47, "mean_Å": 2.7}}, "charge_e": -0.13, "volume_Å³": 16.5, "moment_μB": 0.0, "atoms_near": "N 1.38 -0.85 -1.38; Ta 0.40 1.83 1.61; Ta -0.64 -1.73 -1.65; Ru 1.75 -1.74 0.52; Ru 0.49 2.11 -1.53; N -1.73 1.81 1.15; Ta 2.62 0.75 -0.68; N -0.17 0.38 3.02; Ta -2.96 0.71 -0.33; N -1.72 2.03 -1.51; N -3.01 -0.72 1.18; N 2.50 1.83 1.22; N -1.56 -2.95 -0.10; Ta -1.33 0.90 -3.14; Ta -2.29 0.55 2.68"}, "moving_most_across_the_top": "the guest", "at_the_end": {"neighbours": {"Ru": {"count": 5, "shortest_Å": 2.39, "mean_Å": 2.59}, "Ta": {"count": 4, "shortest_Å": 2.56, "mean_Å": 2.86}}, "charge_e": -0.2, "volume_Å³": 15.0, "moment_μB": 0.0}, "jump_Å": 3.28, "neighbours_left_behind": 4, "other_atoms_that_moved_over_1_Å": ["Ru 2.0", "N 1.6", "N 1.1"], "band": [[0.0, 0.0], [0.2, 0.06], [0.3, 0.16], [0.5, 0.53], [1.1, 0.67], [1.6, 0.45], [2.0, 0.35], [2.5, 0.43], [3.4, -0.26], [3.3, -0.38], [3.3, -0.57]], "other_bands'_tops_eV": ["0.92 (unfinished)", "1.42 (unfinished)", "1.47 (unfinished)", "1.90 (unfinished)"], "moved_with_spin": false, "rise_in_the_cell's_pressure_from_start_to_top_GPa": 0.2}}, {"cell": 3, "solution_energy_eV": {"r²SCAN": 0.26, "PBEsol": 0.07, "RPBE": 0.48}, "barrier_eV": {"r²SCAN": 0.98, "PBEsol": 0.96, "RPBE": 0.9}, "top_over_the_element_eV": {"r²SCAN": 1.24, "PBEsol": 1.03, "RPBE": 1.38}, "end_over_start_eV": {"r²SCAN": 0.01, "PBEsol": 0.15, "RPBE": 0.06}, "log10_of_the_hop's_rate_per_s": {"100 °C": {"r²SCAN": -0.3, "PBEsol": -0.1, "RPBE": 0.7, "spread": 1.0}, "400 °C": {"r²SCAN": 5.8, "PBEsol": 6.0, "RPBE": 6.4, "spread": 0.6}}, "in_r²SCAN": {"start's_distance_from_the_void_Å": 3.5, "at_the_start": {"neighbours": {"Ru": {"count": 4, "shortest_Å": 2.3, "mean_Å": 2.52}, "Ta": {"count": 5, "shortest_Å": 2.55, "mean_Å": 2.86}}, "charge_e": -0.35, "volume_Å³": 15.7, "moment_μB": 0.0}, "host_atoms_displaced_over_1_Å_at_the_start": {"N": 1, "Ta": 1}, "rise_in_the_cell's_pressure_on_insertion_GPa": 2.29, "estimated_change_at_a_relaxed_volume_eV": {"solution_energy": -0.1, "barrier": -0.02}, "at_the_top": {"neighbours": {"Ru": {"count": 3, "shortest_Å": 2.27, "mean_Å": 2.69}, "Ta": {"count": 5, "shortest_Å": 2.49, "mean_Å": 2.8}}, "charge_e": -0.35, "volume_Å³": 16.6, "moment_μB": 0.0, "atoms_near": "Ru 1.20 -0.54 1.85; Ta -1.41 1.18 -1.68; Ta 0.30 -1.50 -2.24; Ru -2.59 0.59 0.71; Ta -0.75 1.39 2.31; N -1.79 -1.22 -1.86; Ta -1.42 -1.51 2.14; Ta 2.49 0.98 -1.46; Ru 0.68 2.75 -1.16; N -0.02 0.34 -3.15; Ru -1.30 -2.85 -0.59; Ru 2.26 2.13 0.93; Ru 2.44 -2.48 -0.10; N 0.43 -2.21 2.80"}, "moving_most_across_the_top": "the guest", "at_the_end": {"neighbours": {"Ru": {"count": 3, "shortest_Å": 2.34, "mean_Å": 2.47}, "Ta": {"count": 5, "shortest_Å": 2.58, "mean_Å": 2.71}}, "charge_e": -0.43, "volume_Å³": 14.7, "moment_μB": 0.0}, "jump_Å": 2.43, "neighbours_left_behind": 5, "other_atoms_that_moved_over_1_Å": ["Ru 1.4", "Ta 1.3"], "band": [[0.0, 0.0], [0.2, 0.14], [0.6, 0.24], [0.7, 0.42], [1.1, 0.53], [1.7], [2.4, 0.45], [2.4, 0.0], [2.4, 0.01]], "band's_warnings": ["neb_end_point"], "other_bands'_tops_eV": ["0.76", "1.17", "1.21 (unfinished)", "1.77 (unfinished)"], "moved_with_spin": false, "rise_in_the_cell's_pressure_from_start_to_top_GPa": 0.26}}, {"cell": 3, "solution_energy_eV": {"r²SCAN": 0.58, "PBEsol": 0.31, "RPBE": 0.57}, "barrier_eV": {"r²SCAN": 0.97, "PBEsol": 0.88}, "top_over_the_element_eV": {"r²SCAN": 1.55, "PBEsol": 1.19, "RPBE": 1.33}, "end_over_start_eV": {"r²SCAN": 0.15, "PBEsol": 0.17, "RPBE": 0.16}, "log10_of_the_hop's_rate_per_s": {"100 °C": {"r²SCAN": -0.2, "PBEsol": 1.0, "RPBE": 2.6, "spread": 2.8}, "400 °C": {"r²SCAN": 5.9, "PBEsol": 6.5, "RPBE": 7.4, "spread": 1.5}}, "in_r²SCAN": {"start's_distance_from_the_void_Å": 0.6, "at_the_start": {"neighbours": {"Ru": {"count": 2, "shortest_Å": 2.38, "mean_Å": 2.39}, "Ta": {"count": 7, "shortest_Å": 2.54, "mean_Å": 2.79}}, "volume_Å³": 15.6, "moment_μB": 0.0}, "host_atoms_displaced_over_1_Å_at_the_start": {"N": 1}, "rise_in_the_cell's_pressure_on_insertion_GPa": 2.69, "estimated_change_at_a_relaxed_volume_eV": {"solution_energy": -0.14, "barrier": -0.05}, "at_the_top": {"neighbours": {"Ru": {"count": 3, "shortest_Å": 2.37, "mean_Å": 2.57}, "Ta": {"count": 5, "shortest_Å": 2.57, "mean_Å": 2.77}}, "charge_e": -0.47, "volume_Å³": 16.3, "moment_μB": 0.0, "atoms_near": "Ru -0.49 -2.27 -0.44; Ta -1.28 1.92 1.12; Ru -0.03 1.84 -1.84; Ta 1.92 -0.43 -1.79; N 2.26 1.24 -0.75; Ru -1.05 -1.51 2.03; Ta 1.02 0.78 2.44; Ta -1.24 -0.47 -2.50; N -1.02 0.42 2.71; Ta -2.84 -1.14 -0.05; N -3.16 0.82 0.79; Ru 3.26 0.37 0.99; Ta 1.70 3.01 -0.06; Ta 2.27 -2.71 0.07; N -3.10 0.00 -1.81"}, "moving_most_across_the_top": "N, 2.7 Å from the guest", "at_the_end": {"neighbours": {"Ru": {"count": 4, "shortest_Å": 2.38, "mean_Å": 2.58}, "Ta": {"count": 4, "shortest_Å": 2.48, "mean_Å": 2.74}}, "charge_e": -0.49, "volume_Å³": 16.3, "moment_μB": 0.0}, "jump_Å": 2.13, "neighbours_left_behind": 5, "other_atoms_that_moved_over_1_Å": ["N 1.5", "Ta 1.5"], "band": [[0.0, 0.0], [0.1, 0.46], [0.4, 0.59], [0.7, 0.58], [0.9], [1.3, 0.07], [2.1, 0.01]], "other_bands'_tops_eV": ["1.02", "1.00 (unfinished)", "1.52 (unfinished)", "1.95 (unfinished)"], "moved_with_spin": false, "rise_in_the_cell's_pressure_from_start_to_top_GPa": 0.43}}], "run_times": ["a search for paths on the learned potential PET-MAD-S 1.6 (109 atoms): 5,435 s on 16 vCPUs (AMD EPYC).", "r²SCAN relaxations and elastic bands in our DFT code, for a guest in a void, 15 runs (109 atoms): 55 to 141 s each on one H100.", "searches for saddles and their ends with a learned potential, and not DFT, 7 runs (109 atoms): 38 to 115 s each on one shared H100.", "searches for lower electronic states, and single points in r²SCAN, PBEsol and RPBE, in our DFT code, 7 runs (108 to 109 atoms): 48 to 173 s each on one H100.", "a search for paths on the learned potential PET-MAD-S 1.6 (109 atoms): 2,358 s on 4 vCPUs (AMD EPYC 9755).", "r²SCAN relaxation of an element's crystal in our DFT code (2 atoms): 7 s on 8 vCPUs (AMD EPYC).", "PBEsol relaxation of an element's crystal in our DFT code (2 atoms): 6 s on 8 vCPUs (AMD EPYC).", "RPBE relaxation of an element's crystal in our DFT code (2 atoms): 7 s on 8 vCPUs (AMD EPYC).", "searches for lower electronic states, and single points in r²SCAN, PBEsol and RPBE, in our DFT code, 2 runs (108 atoms): 45 to 55 s each on one H200."]}